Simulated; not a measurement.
{"formula": "Bi2Sb2Te3Se3", "space_group": "R3m", "property": "Seebeck coefficient against doping and temperature", "of": {"carriers": "electrons"}, "method": {"name": "Boltzmann equation at a constant relaxation time, on HSE06's bands with spin–orbit coupling, as our own script fitted them to its levels and r²SCAN's", "program": "The DFT code and BoltzTraP2 26.3.1", "known_error": "In our tests on five undoped semimetals at 300 K, it had the wrong sign in two, and missed the measured coefficients by 8 to 79 μV/K, while it gave another, Fe₂VAl, a false gap of about 1 eV. In later tests with the DFT code on ScAs and WSi₂, whose bands overlap by over 1 eV, it had the right signs, and missed their small coefficients by up to 7 μV/K. In our tests on 16 doped crystals with gaps under 1 eV in r²SCAN, it missed 66 measured coefficients by 20 μV/K in the median, and nine in ten by under 70. Our checks add no k-points between the lines that a note describes, so a value can occasionally be off by several times what they show, above all where many bands cross near an edge, as in a supercell."}, "notes": ["Each mass is that of one parabolic band with as many electrons and the same conductivity or Seebeck coefficient. Those are of the electrons alone, and count the undoped crystal's own among them.", "The values without an axis are for grains of all orientations side by side.", "While one sign of carrier conducts, the coefficient depends on how the relaxation time changes with energy, and not on its length. The second set of values has scattering in proportion to the density of states, which in doped crystals missed measurements by more, nearly always falling short, and sometimes had the wrong sign.", "Doping only moves the Fermi level in the static crystal's bands, which is crude at 10²¹ per cm³. Phonon drag and polarons are left out, and whether the crystal can be so doped or so heated isn't calculated.", "The remaining notes are on the crystal's structure and ground state.", "The ground state's two gaps alone don't show whether spin–orbit coupling has inverted the bands.", "Without spin–orbit coupling, the gap in r²SCAN+rVV10 of a compound of Pb, Bi or Po can be far wider than the real one, as it is in PbTe and Bi₂Te₃.", "With spin–orbit coupling a gap in r²SCAN+rVV10 is usually too narrow, unless the bands are inverted, so it needn't be nearer the real one than the gap without."], "caution": "Some of these results are doubtful; see the notes after them.", "structure": {"cell": {"a": 4.212, "c": 60.521}, "sites": [["Bi", "3a", 0, 0, 0], ["Bi", "3a", 0, 0, 0.4959], ["Sb", "3a", 0, 0, 0.1018], ["Sb", "3a", 0, 0, 0.6058], ["Te", "3a", 0, 0, 0.1924], ["Te", "3a", 0, 0, 0.4069], ["Te", "3a", 0, 0, 0.9106], ["Se", "3a", 0, 0, 0.3023], ["Se", "3a", 0, 0, 0.6919], ["Se", "3a", 0, 0, 0.7984]], "relaxed_in": "r²SCAN+rVV10", "starting_structure": "a calculated one from the Materials Project"}, "values": {"net_doping_per_cm3": [1e+18, 1e+19, 1e+20, 1e+21], "seebeck_coefficient_microvolt_per_K": {"300 K": [-91, -116, -40, null], "600 K": [29, -72, -79, null], "900 K": [25, -12, -107, null]}, "seebeck_coefficient_with_scattering_by_density_of_states_microvolt_per_K": {"300 K": [-16, -22, -38, null], "600 K": [17, -15, -50, null], "900 K": [-21, -30, -53, null]}, "seebeck_coefficient_by_axis_microvolt_per_K": {"a": {"300 K": [-106, -124, -41, null], "600 K": [4, -93, -81, null], "900 K": [-4, -39, -110, null]}, "c": {"300 K": [-27, -63, -13, null], "600 K": [160, 77, -16, null], "900 K": [209, 190, -22, null]}}, "conductivity_over_relaxation_time_1e18_per_ohm_m_s": {"300 K": [0.29, 1.1, 5.3, null], "600 K": [1.1, 1.3, 5.4, null], "900 K": [2.4, 2.5, 5.5, null]}, "conductivity_over_relaxation_time_by_axis_1e18_per_ohm_m_s": {"a": {"300 K": [0.35, 1.4, 7.7, null], "600 K": [1.4, 1.7, 7.8, null], "900 K": [3.1, 3.3, 8.0, null]}, "c": {"300 K": [0.16, 0.45, 0.48, null], "600 K": [0.54, 0.47, 0.53, null], "900 K": [0.98, 0.87, 0.62, null]}}, "undoped_seebeck_coefficient_microvolt_per_K": {"300 K": 38, "600 K": 43, "900 K": 29}, "undoped_seebeck_coefficient_with_scattering_by_density_of_states_microvolt_per_K": {"300 K": 68, "600 K": 20, "900 K": -20}, "undoped_seebeck_coefficient_by_axis_microvolt_per_K": {"a": {"300 K": 24, "600 K": 18, "900 K": 1}, "c": {"300 K": 94, "600 K": 169, "900 K": 211}}, "undoped_conductivity_over_relaxation_time_1e18_per_ohm_m_s": {"300 K": 0.26, "600 K": 1.1, "900 K": 2.4}, "undoped_conductivity_over_relaxation_time_by_axis_1e18_per_ohm_m_s": {"a": {"300 K": 0.31, "600 K": 1.4, "900 K": 3.1}, "c": {"300 K": 0.17, "600 K": 0.55, "900 K": 0.99}}, "undoped_carriers_of_each_sign_per_cm3": {"300 K": 6.7e+17, "600 K": 6.6e+18, "900 K": 2.1e+19}, "fermi_level_above_the_conduction_band_bottom_eV": {"300 K": [-0.01, 0.05, 0.23, null], "600 K": [-0.01, 0.02, 0.22, null], "900 K": [0.02, 0.04, 0.21, null]}, "conductivity_mass_in_electron_masses": {"300 K": [0.17, 0.26, 0.53, null], "600 K": [0.33, 0.36, 0.52, null], "900 K": [0.44, 0.45, 0.53, null]}, "seebeck_mass_in_electron_masses": {"300 K": [0.17, 0.21, 0.29, null], "600 K": [0.24, 0.25, 0.3, null], "900 K": [0.28, 0.28, 0.32, null]}, "highest_power_factor_over_relaxation_time_1e10_W_per_m_K2_s": {"300 K": 1.5, "600 K": 4.7, "900 K": 12}, "doping_at_that_power_factor_per_cm3": {"300 K": 1e+19, "600 K": 3e+20, "900 K": 4e+20}, "seebeck_coefficient_at_that_power_factor_microvolt_per_K": {"300 K": -116, "600 K": -54, "900 K": -83}, "with_a_coefficient_of_at_least_100_microvolt_per_K": {"highest_power_factor_over_relaxation_time_1e10_W_per_m_K2_s": {"600 K": 3.3, "900 K": 7.2}, "doping_at_that_power_factor_per_cm3": {"600 K": 5e+19, "900 K": 1e+20}, "seebeck_coefficient_at_that_power_factor_microvolt_per_K": {"600 K": -101, "900 K": -101}}, "gap_of_these_bands_eV": 0.06}, "ground_state": {"method": "r²SCAN+rVV10", "program": "dft", "energy_above_hull_meV_per_atom": 2, "magnetic_order": "none"}, "notes_on_the_results": {"notes": ["The bands are r²SCAN's, corrected by a fit to HSE06's own levels at 46 k-points. Near the edges the fit misses a point that is left out of it by about 10 meV, on average.", "The bands have a gap of 0.06 eV. A narrow gap or an overlap can change much with the method, and these results with it. HSE06 was made self-consistent on a thin k-mesh, which can widen a narrow gap by about 0.05 eV.", "The sums count the calculated bands' states within 1.2 eV of the band edges, with BoltzTraP2's limit on the Fermi function's argument (fd._FD_XMAX) set to 60. For the second set, our script finds the mean squared velocity at each energy in bins of 0.005 meV, on up to eight randomly shifted k-meshes.", "BoltzTraP2 interpolated the bands from 974 k-points that symmetry leaves distinct, and misses further points near the edges by about 3 meV. The crystal's lattice planes lie up to 20.2 Å apart, so each k-point near a band edge was put on a line of 16 across the zone, at right angles to those planes. As a check, the sums were repeated with lines of half as many, and with a Fourier series that is smoother from one line to the next, and on a coarser mesh of the interpolated bands, each time with other random shifts. That changes the given tables of Seebeck coefficients and conductivities by 5% or less, with a coefficient's size taken as at least 86 μV/K and at most 500.", "The undoped crystal's own electrons and holes change the coefficient by 10 μV/K or more up to 10¹⁸ per cm³ at 300 K, up to 10¹⁹ at 600 K and up to 10²⁰ at 900 K, and the second set's often at heavier doping and lower temperature too. Those values, of which some even have their sign reversed, hang on the gap, and on giving electrons and holes the same relaxation time.", "The undoped values hang on the gap, and the coefficient above all on the assumption that electrons and holes have the same relaxation time. At 900 K the two sets disagree even in its sign, so the bands alone don't settle it.", "A null Seebeck coefficient at one doping is where the Fermi level would lie over 0.5 eV beyond the gap, which wasn't calculated.", "The highest power factor is sought among the dopings of 10¹⁷ to 10²¹ per cm³ that give the coefficient the carriers' own sign, and leave the Fermi level within 0.5 eV of the gap. At 600 and 900 K it is still rising at one of those limits. At 600 and 900 K its coefficient is under 100 μV/K in size, so the carriers' own conduction of heat would leave a poor thermoelectric."]}, "run_times": {"this_property": ["r²SCAN single point, 2 runs (10 atoms): 11 s (49 k-points) and 18 s (169 k-points) on 4 vCPUs (AMD EPYC).", "r²SCAN single point with band energies, 2 runs (10 atoms, 100 k-points): 8 s (bands at 3 k-points) and 15 s (bands at 55 k-points) on 4 vCPUs (AMD EPYC).", "r²SCAN+SOC single point with band energies, 7 runs (10 atoms, 64 k-points): from 15 s (bands at 8 k-points) to 55 s (bands at 73 k-points) on 16 vCPUs, summing to 3.2 min.", "Gaussian-process model of a hybrid's correction to the bands, 4 runs: 1 to 2 s each on 4 vCPUs (AMD EPYC), summing to 6 s.", "HSE06+SOC single point with band energies, 4 runs (10 atoms, 16 k-points, light settings): from 2.1 min (bands at 9 k-points) to 4.3 min (bands at 12 k-points) on 32 vCPUs, summing to 12 min.", "r²SCAN+SOC single point with band energies, 9 runs (10 atoms, 64 k-points): from 84 s (bands at 91 k-points) to 3.2 min (bands at 92 k-points) on 16 vCPUs (Intel Xeon), summing to 21 min.", "BoltzTraP2, band interpolation and Boltzmann transport, 4 runs (10 atoms, 16 bands): from 29 s (494 irreducible k-points) to 56 s (974 irreducible k-points) on 4 vCPUs (AMD EPYC), summing to 3.2 min.", "Together these used 13 vCPU-hours."]}}